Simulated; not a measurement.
{"formula": "YCo2RuGa4", "space_group": "R-3m", "property": "orbital make-up of the electronic states", "method": {"name": "r²SCAN, with Löwdin's projections of the states", "program": "our DFT code", "known_error": "In our tests on 61 crystals, our DFT code and VASP agreed within 0.05 eV on a centre and 1 point on a share nine times in ten, but another choice of orbitals often changes a share by 10 to 60% of itself, and typically moves a centre by 0.1 eV, or by 0.3 for an early metal's d and 0.7 for a metal's p."}, "notes": ["Our DFT code projects the states on free atoms' orbitals, made orthogonal by Löwdin's method, and our own script averages over energy, so counts and shares are approximate.", "A shell's centre is the mean energy of the middle 80% of its filled states, over all its element's atoms, and its marks are the means around their 10% and 90% points. Its count includes its share of the bonds, so a formally empty shell has one too.", "Energies are from the Fermi level, and states are counted down to −12 eV, or −17 for Y 4d, Ga 4s and Ga 4p. A shell may have gaps between its marks, so its centre is a mean and needn't be a level. Weight in a distant band can pull a mark far out, and the centre too.", "Densities of states are of both spins, and are converged to about 5%, except beside narrow peaks and in dips. Those at the Fermi level are averaged over about 0.1 eV, so beside a steep edge they take in its tail.", "The rest of the states lies in shells that aren't named, such as most elements' outer s, or in no orbital, as between the atoms. Most metals' empty p shells aren't projected on, so their neighbours' counts and shares take in part of that weight.", "The d shell of Y is wide enough to take in part of the neighbours' states, so its weight in the filled states and at the Fermi level can be too high.", "The remaining notes are on the crystal's structure and ground state.", "r²SCAN puts the magnetic metals Cr, Fe and Co too low in energy beside many of their compounds, so one that has been made can seem unstable, most of all where that element is among its competing phases.", "r²SCAN can give a metal moments that are too large, or that the real one lacks, and can choose the wrong order."], "caution": "The crystal's structure or ground state is in some doubt; see the notes after the results.", "structure": {"cell": {"a": 4.06, "c": 26.07}, "sites": [["Y", "3a", 0, 0, 0], ["Co", "6c", 0, 0, 0.236], ["Ru", "3b", 0, 0, 0.5], ["Ga", "6c", 0, 0, 0.1304], ["Ga", "6c", 0, 0, 0.4033]], "relaxed_in": "r²SCAN", "starting_structure": "a calculated one from the Alexandria database"}, "values": {"filled_shells": {"Y 4d": {"electrons_per_atom": 2.1, "centre_eV": -2.1, "lower_mark_eV": -6.4, "upper_mark_eV": -0.4}, "Co 3d": {"electrons_per_atom": 7.9, "centre_eV": -1.61, "lower_mark_eV": -3.3, "upper_mark_eV": -0.5}, "Ru 4d": {"electrons_per_atom": 7.6, "centre_eV": -2.46, "lower_mark_eV": -5.5, "upper_mark_eV": -0.7}, "Ga 4s": {"electrons_per_atom": 1.1, "centre_eV": -7.03, "lower_mark_eV": -9.7, "upper_mark_eV": -3.1}, "Ga 4p": {"electrons_per_atom": 2.2, "centre_eV": -3.53, "lower_mark_eV": -7.9, "upper_mark_eV": -1.0}}, "states_at_the_fermi_level_per_eV_per_atom": 0.41, "mean_states_per_eV_per_atom_in_ranges_from_the_fermi_level": {"−1.5 to 0 eV": 1.1, "−0.3 to 0 eV": 0.48, "0 to 0.3 eV": 0.46, "0 to 1.5 eV": 0.48}, "shares_at_the_fermi_level_percent": {"Co 3d": 44, "Y 4d": 19, "Ga 4p": 18, "Ru 4d": 14, "Ga 4s": 1, "the rest": 4}, "states_at_the_fermi_level_per_eV_per_atom_of_its_element": {"Y 4d": 0.62, "Co 3d": 0.72, "Ru 4d": 0.48, "Ga 4s": 0.012, "Ga 4p": 0.15}}, "ground_state": {"method": "r²SCAN", "program": "our DFT code", "energy_above_hull_meV_per_atom": 114, "magnetic_order": "antiferromagnetic"}, "notes_on_the_results": {"notes": ["Within 1.5 eV of the Fermi level the density of states, per eV and atom and averaged over about 0.1 eV, is highest (1.59) at the lower end of that range. Within 1.5 eV of the Fermi level it is lowest (0.37) at +0.40 eV.", "The remaining notes are on the crystal's structure and ground state.", "In its magnetic order, a distortion strains the crystal by up to 0.3%, which is averaged out in the structure that is given."]}, "run_times": {"this_property": ["Our DFT code, r²SCAN single point with density of states (16 atoms, 216 k-points, 1,280-point k-mesh for the density of states, spin-polarised): 2.3 min on 16 vCPUs (Intel Xeon)."]}}